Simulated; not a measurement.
{"reaction": "MoCl5 → MoCl4 + Cl", "what": "Loss of Cl from molybdenum pentachloride as a radical, in the gas", "about": "Each species is calculated as one uncharged molecule in vacuum, in its lowest form found, whatever its form in a real solid, liquid or vapour. Molecules are chosen to fill series, and some have never been made.", "series": ["Loss of Cl from MCl5 as a radical, in the gas", "Loss of X from MoCl4X as a radical, in the gas", "Loss of X from MoX5 as a radical, in the gas", "Loss of Cl from MoCl4Z as a radical, in the gas", "Loss of Cl from MoClZ4 as a radical, in the gas", "Loss of Cl from MoClₙ(OH)₅₋ₙ as a radical, in the gas", "Loss of Cl from MoClₙF₅₋ₙ as a radical, in the gas", "Loss of Cl from MoClₙ(NH2)₅₋ₙ as a radical, in the gas", "Loss of Cl from MoClₙ(NMe2)₅₋ₙ as a radical, in the gas", "Loss of Cl from MoClₙ(OiPr)₅₋ₙ as a radical, in the gas", "Loss of Cl from MoClₙ as a radical, in the gas"], "method": {"program": "The DFT code, in Gaussian basis sets, with all electrons and scalar relativity (X2C).", "structures": "Shapes, conformers and spins were searched with the learned potential OrbMol-v2. The lowest few of each spin were then relaxed in PBE0-D3(BJ), which also gave the harmonic vibrations. That used x2c-TZVPPall on C and H, and the energies' basis on other atoms.", "energies": "Single points on those structures, each with a search for lower electronic states, in x2c-TZVPPall (quadruple zeta from K on) with added diffuse functions, and with no counterpoise correction. Open shells are unrestricted, and so is a singlet where that lowers it. Each species has the spin that is lowest in ωB97M-V, which is the main method. ωB97M(2) is a double hybrid. Its second-order term can fail badly for a partly filled d shell, above all in the first row.", "CCSD(T)": "On restricted Hartree–Fock orbitals, in x2c-TZVPPall, plus MP2's change on going to x2c-QZVPPall with added diffuse functions. Hf to Hg instead have cc-pwCVTZ-PP and cc-pwCVQZ-PP, with core potentials. The valence is correlated, with any shells just under it, and the rest is frozen. It isn't extrapolated to a complete basis.", "thermal_terms": "An ideal gas at 1 bar, of rigid rotors with PBE0-D3(BJ)'s unscaled harmonic vibrations. The entropy of modes under about 100 cm⁻¹ is damped by Grimme's formula. Only one conformer counts, so entropies and free energies of floppy molecules are rough. All the methods share these terms, and the spin–orbit shift.", "charges_and_bond_orders": "Intrinsic charges and spin populations come from the DFT code's own form of intrinsic atomic orbitals, and bond orders are Wiberg–Mayer indices in similar orbitals.", "spin_orbit_coupling": "Its shift is that of self-consistent two-component PBE0, in a triple-zeta basis with spin–orbit core potentials on heavy atoms. A light degenerate radical has its first-order lowering instead, and a free F, Cl or Br atom has its hydride's shift plus that lowering (an atom's from the DFT code's built-in PBE atom)."}, "check_against_measurements": "On 30 measured transition metals' bond enthalpies (nearly all to F, Cl or methyl, and none of them to Zr or Hf), ωB97M-V is off by a mean of 18 kJ/mol (4.8%), and passes the marks that were set beforehand. Its changes between like molecules are 23% off, and 47 of the 49 clear ones have the right sign. The other methods' mean errors are PBE0-D3(BJ) 3.7%, r²SCAN-D4 6.2%, ωB97M(2) 5.3%, CCSD(T) 3.8% on 25. CCSD(T)'s leaves out 1 case with a free Cu atom or opposed spins, withheld by a rule made after this check showed that such values can be far off.", "check_of_the_search": "Of 139 random reactions that were searched again, with 2.5 times the effort and other random starts, 0 of 263 species and 2 of 32 saddles came out over 4 kJ/mol lower. The largest fall in a barrier was 41 kJ/mol (13%). The reaction enthalpies moved by a mean of 0.1 kJ/mol (0.04%). That leaves out 1 whose repeat hadn't ended.", "products_less_reactants": {"enthalpy_at_298_K_kJ_per_mol": {"ωB97M-V": 165.0, "PBE0-D3(BJ)": 181.7, "r²SCAN-D4": 204.3, "ωB97M(2)": 185.4, "CCSD(T)": 174.6}, "agreement": "The 5 values agree on its sign. They span 39 kJ/mol, or 24% of ωB97M-V's.", "its_parts_kJ_per_mol": {"ωB97M-V electronic energy": 169.5, "spin–orbit shift": -2.2, "PBE0-D3(BJ) zero-point energy": -4.6, "heating to 298 K": 2.3}, "PBE0-D3(BJ)_entropy_at_298_K_J_per_mol_K": 137, "ωB97M-V_Gibbs_energy_at_1_bar_kJ_per_mol": {"298 K": 124, "500 K": 97, "700 K": 71}, "D3(BJ)_dispersion's_part_of_PBE0's_value_kJ_per_mol": 10.9}, "the_broken_bond_in_PBE0-D3(BJ)": {"ligand": "Cl", "distances_Å": {"Mo–Cl": 2.291}, "bond_order": 0.89, "relaxed_force_constant_N_per_m": 210, "ligand's_intrinsic_charge_e": -0.31, "ligand's_Bader_charge_e": -0.46, "electronic_energy_to_part_the_unrelaxed_fragments_kJ_per_mol": 248, "their_relaxation_afterwards_kJ_per_mol": {"the rest": -61, "the ligand": 0}}, "ceilings_on_the_rate": {"method": "A rough ceiling, as no path was searched: the equilibrium constant, times the rate at which the two products would rejoin if every collision of hard spheres 5 Å across did so, and at most kT/h. A barrier to rejoining, a change of spin or the need to line up makes the real rate lower, perhaps by powers of ten. It's the forward rate alone, in the high-pressure limit, so a small molecule at a reactor's pressure can be far slower, and a surface far faster. The rates aren't checked against measurements, and an error of 10 kJ/mol changes one 8-fold at 300 °C. The methods share their entropies, whose error can be tenfold too, and isn't in the spread.", "200 °C": {"log10_of_the_rate_per_s": {"ωB97M-V": -1.3, "PBE0-D3(BJ)": -3.1, "r²SCAN-D4": -5.6, "ωB97M(2)": -3.6, "CCSD(T)": -2.4}, "spread_across_methods_in_powers_of_ten": 4.3, "in_ωB97M-V": {"set_by": "the products' parting", "ΔH_kJ_per_mol": 164, "log10_of_the_prefactor_of_exp(−ΔH/RT)_per_s": 16.8}}, "300 °C": {"log10_of_the_rate_per_s": {"ωB97M-V": 1.8, "PBE0-D3(BJ)": 0.3, "r²SCAN-D4": -1.8, "ωB97M(2)": -0.1, "CCSD(T)": 0.9}, "spread_across_methods_in_powers_of_ten": 3.6, "in_ωB97M-V": {"set_by": "the products' parting", "ΔH_kJ_per_mol": 164, "log10_of_the_prefactor_of_exp(−ΔH/RT)_per_s": 16.7}}, "400 °C": {"log10_of_the_rate_per_s": {"ωB97M-V": 4.0, "PBE0-D3(BJ)": 2.7, "r²SCAN-D4": 0.9, "ωB97M(2)": 2.4, "CCSD(T)": 3.2}, "spread_across_methods_in_powers_of_ten": 3.0, "in_ωB97M-V": {"set_by": "the products' parting", "ΔH_kJ_per_mol": 163, "log10_of_the_prefactor_of_exp(−ΔH/RT)_per_s": 16.6}}}, "species": [{"species": "MoCl5", "name": "molybdenum pentachloride", "formula": "Cl5Mo", "spin": "doublet", "⟨S²⟩_in_ωB97M-V": 0.757, "starts_relaxed": {"by the learned potential": 16, "by DFT, until clearly higher": 6}, "in_PBE0-D3(BJ)": {"bonds_to_the_centre": [{"ligand": "Cl", "count": 2, "distances_Å": {"Mo–Cl": 2.229}, "bond_order": 1.02, "relaxed_force_constant_N_per_m": 234, "ligand's_intrinsic_charge_e": -0.21}, {"ligand": "Cl", "count": 2, "distances_Å": {"Mo–Cl": 2.291}, "bond_order": 0.89, "relaxed_force_constant_N_per_m": 210, "ligand's_intrinsic_charge_e": -0.31}, {"ligand": "Cl", "count": 1, "distances_Å": {"Mo–Cl": 2.205}, "bond_order": 1.07, "relaxed_force_constant_N_per_m": 226, "ligand's_intrinsic_charge_e": -0.17}], "angles_degrees": {"Cl–Mo–Cl": [89, 93, 119, 121, 174]}, "centre's_charge_e": {"intrinsic": 1.2, "Bader": 2.09}, "centre's_intrinsic_spin_population": 0.89, "dipole_moment_D": 0.82, "highest_filled_level_eV": -7.73, "orbital_gap_eV": 2.44, "zero_point_energy_kJ_per_mol": 17.7, "entropy_at_298_K_J_per_mol_K": 401, "strongest_harmonic_infrared_bands_[cm⁻¹,km/mol]": [[151, 13], [180, 4], [396, 198], [429, 148], [452, 115]], "atoms_Å": "Mo 0.000 0.000 0.000; Cl -1.721 0.029 -1.417; Cl -1.262 -1.284 1.418; Cl 0.102 1.559 1.590; Cl 1.571 -1.539 -0.168; Cl 1.106 1.438 -1.401"}}, {"species": "MoCl4", "name": "molybdenum tetrachloride", "formula": "Cl4Mo", "spin": "triplet", "⟨S²⟩_in_ωB97M-V": 2.01, "spins_tried": ["singlet", "triplet"], "electronic_energies_of_other_low_spins_over_this_one_kJ_per_mol": {"broken-symmetry singlet (a mixture of spins, with ⟨S²⟩ = 1.00 in ωB97M-V)": {"ωB97M-V": 30.9, "PBE0-D3(BJ)": 34.4, "r²SCAN-D4": 39.8, "ωB97M(2)": 31.2}}, "starts_relaxed": {"by the learned potential": 22, "by DFT, until clearly higher": 10}, "in_PBE0-D3(BJ)": {"bonds_to_the_centre": [{"ligand": "Cl", "count": 4, "distances_Å": {"Mo–Cl": 2.228}, "bond_order": 1.01, "relaxed_force_constant_N_per_m": 279, "ligand's_intrinsic_charge_e": -0.28}], "angles_degrees": {"Cl–Mo–Cl": [109, 110]}, "centre's_charge_e": {"intrinsic": 1.14, "Bader": 1.87}, "centre's_intrinsic_spin_population": 1.71, "dipole_moment_D": 0.0, "highest_filled_level_eV": -7.31, "orbital_gap_eV": 3.83, "zero_point_energy_kJ_per_mol": 13.1, "entropy_at_298_K_J_per_mol_K": 372, "strongest_harmonic_infrared_bands_[cm⁻¹,km/mol]": [[439, 296]], "atoms_Å": "Mo 0.000 0.000 0.000; Cl -0.144 1.817 -1.281; Cl -1.178 0.308 1.866; Cl 2.133 -0.372 0.525; Cl -0.811 -1.754 -1.109"}}, {"species": "Cl", "name": "chlorine atom", "formula": "Cl", "smiles": "[Cl]", "spin": "doublet", "⟨S²⟩_in_ωB97M-V": 0.752}], "run_times": ["search over shapes, conformers and spins, with the learned potential OrbMol-v2, 2 runs (5 to 6 atoms): 20 to 22 s each on 4 vCPUs (AMD EPYC, Intel Xeon).", "PBE0-D3(BJ) relaxations and vibrations, in the DFT code, 3 runs (1 to 6 atoms): 5 to 2,318 s each on 4 vCPUs (AMD EPYC, Intel Xeon).", "single points in four functionals, with PBE0's charges and bond orders, in the DFT code, 4 runs (1 to 6 atoms): 7 to 194 s each on 4 vCPUs (AMD EPYC, Intel Xeon).", "PBE0 single points without and with spin–orbit coupling, in the DFT code, 3 runs (2 to 6 atoms): 3 to 94 s each on 4 vCPUs (AMD EPYC).", "CCSD(T) in a triple-zeta basis, and MP2 in a quadruple-zeta one, in the DFT code (6 atoms): 484 s on 16 vCPUs (AMD EPYC).", "CCSD(T) in a triple-zeta basis, and MP2 in a quadruple-zeta one, in the DFT code (5 atoms): 303 s on 8 vCPUs (AMD EPYC).", "CCSD(T) in a triple-zeta basis, and MP2 in a quadruple-zeta one, in the DFT code (1 atoms): 4 s on 4 vCPUs (AMD EPYC).", "PBE0-D3(BJ) single points of the two unrelaxed fragments, in the DFT code (5 atoms): 11 s on 4 vCPUs (AMD EPYC)."]}